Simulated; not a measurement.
{"material": "P4/mbm Mo₃B₂(100) on Pm-3m ScPd₃(100)", "family": "joints between two conductors", "design": {"substrate": "ScPd3", "film": "Mo3B2", "fit": 1}, "method": "One abrupt interface between two stoichiometric slabs in vacuum, at 0 K, with the film strained to the substrate. Each crystal was relaxed beforehand in r²SCAN+rVV10 in VASP. The learned potential PET-MAD ranked its faces and endings, and with D3 chose the arrangement, and but for a ferromagnet set the film's thinning and inner displacements and each slab's far face, which DFT holds as they are. r²SCAN+rVV10 in our DFT code (PAW, 480 eV, dipole correction) relaxed up to 6 Å on each side of the interface, and the same atoms of each slab alone, for up to three pairs of endings. The values are those of the pair with the highest work of separation less what its two cuts cost in the potential.", "check_against_measurements": {"summary": "The works were compared with published values for 30 pairs. The 6 pairs of solid elements, whose values rest on estimated surface energies, were 0.27 J/m² off (root mean square), but the 24 of a metal on a carbide, nitride or boride, mostly measured as liquid drops and then raised by 28% (the median by which the solid metals' calculated surface energies exceed their liquids' measured surface tensions), were 1.3 J/m² too high on average, and their differences hardly beat predicting none (1.15 against 1.26 J/m²). The work functions of 41 faces, nearly all of elements, were 0.31 eV off, and 0.11 eV too low on average. Works between other compounds, and the distance, are unchecked. About a fifth of the library was added after this comparison: most of its magnets, ordered alloys and semimetals, every crystal of over 24 atoms, and those with Pr, Nd or a noble gas.", "properties": {"work of separation": {"bar": "missed, with an error in a change of 1.18 J/m², against a bar of 0.45 and 1.44 for predicting no change", "least_change_taken_as_resolved": "1.45 J/m²"}, "contact potential": {"bar": "missed, with an error in a change of 0.41 eV, against a bar of 0.30 and 0.82 for predicting no change", "least_change_taken_as_resolved": "0.45 eV"}}}, "known_limit": "Where a line on other endings gives only their values, their warnings weren't printed. Such an ending may have a field, charge in its bands, next to no gap or rearranged atoms, as about half of those in a test of junctions did.", "warnings": ["Nothing tests whether the two crystals would react, or whether this interface could be grown. Other faces, endings or oxygen contents can give very different values."], "substrate": {"formula": "ScPd3", "space_group": "Pm-3m", "lattice_lengths_A": [3.966, 3.966, 3.966], "face": "(100)", "cells_in_the_ending": 1, "outer_planes_before_relaxing": "Pd₂, ScPd at 2.0 Å", "bare_work_function_eV": 4.74}, "film": {"formula": "Mo3B2", "space_group": "P4/mbm", "lattice_lengths_A": [6.01, 6.01, 3.142], "face": "(100)", "cells_in_the_ending": 1, "outer_planes_before_relaxing": "Mo, B at 0.4 Å, Mo at 1.0 Å, B at 1.7 Å", "bare_work_function_eV": 4.53}, "fit": "4 cells of Mo₃B₂(100) on 5 of ScPd₃(100), with [012] along [012], in 78.6 Å² and 140 atoms; the film is strained by +4.3% and −0.2% in the plane and −1.1% along its normal", "values": {"work_of_separation_J_per_m2": 4.11, "shortest_distance_across_A": 2.17, "contact_potential_eV": -0.21}, "standard_errors": {}, "definitions": {"work_of_separation_J_per_m2": "The energy to part the interface into two relaxed slabs, with the film still strained.", "shortest_distance_across_A": "The shortest distance between an atom of the substrate and one of the film.", "contact_potential_eV": "The film's work function less the substrate's, on the bare faces that join."}, "search": ["the learned potential PET-MAD, with D3's dispersion, relaxed 48 placings of 6 pairs of endings, and has a work of separation of 4.11 J/m² for this one", "ScPd₃ ends, before relaxing and in one cell of its face, in Pd₂, ScPd at 2.0 Å", "Mo₃B₂ ends, before relaxing and in one cell of its face, in Mo, B at 0.4 Å, Mo at 1.0 Å, B at 1.7 Å"], "other_endings": ["in the same DFT with Mo₃B₂ ending in Mo, B at 0.7 Å, Mo at 1.0 Å, Mo at 2.0 Å, which ranks 0.33 J/m² behind: contact potential −0.87 eV and work of separation 4.05 J/m²", "in the same DFT with ScPd₃ ending in ScPd, Pd₂ at 2.0 Å, which ranks 0.35 J/m² behind: contact potential +0.39 eV and work of separation 3.74 J/m²"], "bonding": "shortest distance across 2.17 Å (B–Pd, the film's atom first); contacts within 1.17 times their covalent radii and 0.7 Å of both atoms' shortest: B–Pd 8.9 per nm² at 2.17–2.60 Å, Mo–Pd 25.4 per nm² at 2.54–3.15 Å", "structure": {"cell_A": [[3.966, 7.931, 0.0], [-7.931, 3.966, 0.0], [0.0, 0.0, 35.84]], "symbols": "Sc Pd Pd Pd Sc Pd Pd Pd Sc Pd Pd Pd Sc Pd Pd Pd Sc Pd Pd Pd Sc Pd Pd Pd Sc Pd Pd Pd Sc Pd Pd Pd Sc Pd Pd Pd Sc Pd Pd Pd Sc Pd Pd Pd Sc Pd Pd Pd Sc Pd Pd Pd Sc Pd Pd Pd Sc Pd Pd Pd Mo B Mo B Mo Mo B Mo B Mo Mo B Mo B Mo Mo B Mo B Mo Mo B Mo B Mo Mo B Mo B Mo Mo B Mo B Mo Mo B Mo B Mo Mo B Mo B Mo Mo B Mo B Mo Mo B Mo B Mo Mo B Mo B Mo Mo B Mo B Mo Mo B Mo B Mo Mo B Mo B Mo Mo B Mo B Mo", "substrate_atoms": 60, "positions_from_the_learned_potential_A": [[-3.97, 3.97, 6.83], [-1.99, 5.95, 6.84], [-3.97, 5.95, 8.75], [-1.98, 3.96, 8.75], [-3.97, 3.96, 10.77], [-1.98, 5.95, 10.75], [-3.97, 5.96, 12.72], [-1.98, 3.96, 12.71], [-3.95, 4.0, 14.66], [-1.95, 5.92, 14.64], [-3.85, 5.96, 16.56], [-2.01, 3.98, 16.77], [-3.97, 7.93, 6.83], [-1.99, 9.91, 6.84], [-3.97, 9.91, 8.75], [-1.98, 7.93, 8.75], [-3.97, 7.93, 10.77], [-1.98, 9.92, 10.75], [-3.98, 9.92, 12.71], [-1.98, 7.94, 12.71], [-3.88, 7.97, 14.7], [-2.04, 9.93, 14.69], [-3.94, 9.84, 16.78], [-1.92, 7.94, 17.36], [-7.93, 3.97, 6.83], [-5.95, 5.95, 6.84], [-0.0, 1.98, 8.75], [-5.95, 3.96, 8.75], [-3.97, 11.9, 10.77], [-5.95, 5.95, 10.75], [-0.0, 1.98, 12.7], [-5.94, 3.96, 12.7], [0.01, 0.04, 14.62], [-5.97, 5.9, 14.68], [0.04, 2.07, 17.28], [-6.1, 3.98, 16.69], [0.0, 3.97, 6.83], [1.98, 5.95, 6.84], [-0.0, 5.95, 8.75], [-5.95, 7.93, 8.75], [0.0, 3.96, 10.77], [1.98, 5.95, 10.75], [0.01, 5.94, 12.71], [-5.95, 7.92, 12.75], [-0.03, 3.88, 14.71], [1.97, 5.98, 14.66], [-0.1, 5.99, 16.66], [1.96, 3.99, 16.48], [0.0, 7.93, 6.83], [-1.99, 1.98, 6.84], [-0.0, 9.91, 8.75], [1.98, 7.93, 8.75], [0.0, 7.93, 10.77], [-1.98, 1.98, 10.75], [-3.96, 1.98, 12.75], [1.97, 7.95, 12.73], [-0.06, 7.87, 14.7], [-1.95, 2.0, 14.72], [-0.06, 9.93, 16.48], [2.16, 7.9, 16.57], [-3.34, 10.55, 29.01], [-3.31, 5.61, 28.71], [-5.78, 4.78, 28.25], [3.83, 7.99, 27.43], [-3.4, 3.93, 27.17], [-2.31, 10.9, 26.29], [-5.12, 5.0, 25.92], [3.13, 7.75, 25.21], [-6.44, 4.56, 24.57], [-4.26, 3.64, 24.22], [-3.27, 10.58, 23.3], [-3.47, 5.56, 22.93], [-5.79, 4.78, 22.3], [3.79, 7.97, 21.58], [-3.31, 3.96, 21.25], [-2.38, 10.86, 20.36], [-5.12, 4.99, 20.1], [3.21, 7.77, 19.2], [-6.35, 4.6, 18.78], [-4.23, 3.69, 18.53], [-2.35, 7.58, 29.01], [-2.32, 2.63, 28.71], [-0.82, 9.74, 28.25], [-3.11, 8.98, 27.43], [1.56, 8.88, 27.17], [-1.31, 7.92, 26.29], [-0.17, 9.96, 25.92], [-3.81, 8.74, 25.21], [-1.48, 9.52, 24.57], [0.7, 8.6, 24.22], [-2.28, 7.6, 23.31], [-2.48, 2.58, 22.93], [-0.83, 9.73, 22.29], [-3.15, 8.96, 21.58], [1.65, 8.9, 21.23], [-1.41, 7.9, 20.37], [-0.14, 9.97, 20.06], [-3.79, 8.74, 19.23], [-1.37, 9.57, 18.74], [0.69, 8.56, 18.55], [-1.36, 4.6, 29.01], [2.64, 7.59, 28.71], [0.17, 6.76, 28.25], [-2.12, 6.0, 27.43], [2.55, 5.91, 27.17], [-0.32, 4.95, 26.29], [0.82, 6.98, 25.92], [-2.81, 5.77, 25.21], [-0.49, 6.55, 24.57], [1.69, 5.62, 24.22], [-1.29, 4.63, 23.3], [2.48, 7.54, 22.93], [0.16, 6.77, 22.3], [-2.16, 5.99, 21.57], [2.65, 5.94, 21.25], [-0.4, 4.92, 20.35], [0.82, 6.97, 20.1], [-2.73, 5.79, 19.18], [-0.39, 6.59, 18.76], [1.75, 5.67, 18.51], [-0.37, 1.63, 29.01], [-4.3, 8.58, 28.71], [1.16, 3.79, 28.25], [-1.12, 3.03, 27.43], [-4.39, 6.9, 27.17], [0.67, 1.97, 26.29], [1.82, 4.01, 25.92], [-1.82, 2.8, 25.21], [0.5, 3.57, 24.57], [-5.25, 6.61, 24.22], [-0.29, 1.66, 23.31], [-4.46, 8.53, 22.93], [1.15, 3.79, 22.3], [-1.17, 3.01, 21.58], [-4.3, 6.92, 21.24], [0.57, 1.95, 20.38], [1.82, 4.02, 20.07], [-1.79, 2.8, 19.22], [0.61, 3.63, 18.75], [-5.3, 6.57, 18.55]], "relaxed_positions_A": [[-3.97, 3.97, 6.83], [-1.99, 5.95, 6.84], [-3.97, 5.95, 8.75], [-1.98, 3.96, 8.75], [-3.97, 3.96, 10.77], [-1.98, 5.95, 10.75], [-3.97, 5.96, 12.73], [-1.99, 3.96, 12.72], [-3.96, 3.99, 14.67], [-1.95, 5.95, 14.65], [-3.82, 5.97, 16.56], [-1.98, 3.95, 16.79], [-3.97, 7.93, 6.83], [-1.99, 9.91, 6.84], [-3.97, 9.91, 8.75], [-1.98, 7.93, 8.75], [-3.97, 7.93, 10.77], [-1.98, 9.92, 10.75], [-3.98, 9.91, 12.72], [-1.98, 7.94, 12.72], [-3.92, 7.96, 14.69], [-2.03, 9.9, 14.73], [-3.95, 9.82, 16.79], [-1.9, 7.97, 17.39], [-7.93, 3.97, 6.83], [-5.95, 5.95, 6.84], [-0.0, 1.98, 8.75], [-5.95, 3.96, 8.75], [-3.97, 11.9, 10.77], [-5.95, 5.95, 10.75], [0.0, 1.99, 12.71], [-5.94, 3.95, 12.72], [0.01, 0.03, 14.59], [-5.97, 5.91, 14.72], [0.09, 2.03, 17.38], [-6.11, 3.96, 16.67], [0.0, 3.97, 6.83], [1.98, 5.95, 6.84], [-0.0, 5.95, 8.75], [-5.95, 7.93, 8.75], [0.0, 3.96, 10.77], [1.98, 5.95, 10.75], [0.01, 5.94, 12.72], [-5.95, 7.93, 12.75], [-0.03, 3.92, 14.68], [1.97, 5.99, 14.7], [-0.13, 6.01, 16.66], [1.93, 3.99, 16.52], [0.0, 7.93, 6.83], [-1.99, 1.98, 6.84], [-0.0, 9.91, 8.75], [1.98, 7.93, 8.75], [0.0, 7.93, 10.77], [-1.98, 1.98, 10.75], [-3.96, 1.98, 12.76], [1.98, 7.95, 12.73], [-0.02, 7.9, 14.68], [-1.94, 2.0, 14.73], [-0.03, 9.93, 16.51], [2.21, 7.94, 16.59], [-3.35, 10.54, 29.01], [-3.32, 5.6, 28.71], [-5.79, 4.77, 28.25], [3.83, 7.98, 27.44], [-3.41, 3.92, 27.17], [-2.31, 10.89, 26.29], [-5.13, 4.99, 25.92], [3.13, 7.74, 25.21], [-6.44, 4.55, 24.57], [-4.26, 3.63, 24.22], [-3.27, 10.58, 23.33], [-3.49, 5.54, 22.94], [-5.8, 4.77, 22.29], [3.78, 7.97, 21.59], [-3.33, 3.94, 21.26], [-2.45, 10.84, 20.37], [-5.14, 4.98, 20.1], [3.23, 7.77, 19.18], [-6.38, 4.6, 18.76], [-4.25, 3.68, 18.52], [-2.36, 7.57, 29.01], [-2.32, 2.62, 28.71], [-0.83, 9.73, 28.25], [-3.11, 8.97, 27.44], [1.55, 8.87, 27.17], [-1.32, 7.91, 26.29], [-0.18, 9.95, 25.92], [-3.81, 8.74, 25.21], [-1.49, 9.51, 24.57], [0.69, 8.59, 24.22], [-2.28, 7.6, 23.34], [-2.5, 2.56, 22.93], [-0.83, 9.73, 22.28], [-3.16, 8.95, 21.6], [1.64, 8.9, 21.25], [-1.46, 7.88, 20.39], [-0.13, 9.97, 20.05], [-3.78, 8.75, 19.21], [-1.36, 9.58, 18.74], [0.7, 8.54, 18.56], [-1.36, 4.6, 29.01], [2.63, 7.58, 28.71], [0.16, 6.75, 28.25], [-2.12, 5.99, 27.44], [2.54, 5.9, 27.17], [-0.33, 4.94, 26.29], [0.82, 6.98, 25.92], [-2.82, 5.76, 25.21], [-0.5, 6.54, 24.57], [1.68, 5.61, 24.22], [-1.29, 4.63, 23.32], [2.46, 7.52, 22.94], [0.15, 6.75, 22.29], [-2.18, 5.98, 21.59], [2.62, 5.93, 21.27], [-0.47, 4.89, 20.37], [0.81, 6.97, 20.11], [-2.71, 5.77, 19.14], [-0.4, 6.58, 18.77], [1.72, 5.67, 18.54], [-0.37, 1.62, 29.01], [-4.31, 8.57, 28.71], [1.15, 3.78, 28.25], [-1.13, 3.02, 27.44], [-4.4, 6.89, 27.17], [0.66, 1.97, 26.29], [1.81, 4.0, 25.92], [-1.83, 2.79, 25.21], [0.5, 3.56, 24.57], [-5.26, 6.6, 24.22], [-0.29, 1.65, 23.34], [-4.48, 8.51, 22.94], [1.14, 3.78, 22.28], [-1.19, 3.0, 21.6], [-4.31, 6.91, 21.25], [0.53, 1.94, 20.39], [1.85, 4.03, 20.06], [-1.8, 2.8, 19.19], [0.64, 3.64, 18.74], [-5.26, 6.56, 18.57]], "largest_force_eV_per_A": 0.048}, "run_times": ["structure search with the learned potential PET-MAD and D3 (140 atoms): 468 s on 16 vCPUs (AMD EPYC).", "r²SCAN+rVV10 relaxation of a slab in our DFT code, 7 runs (60 to 140 atoms): 31 to 684 s each on 16 vCPUs (AMD EPYC, Intel Xeon).", "r²SCAN+rVV10 single point of a slab in our DFT code, 7 runs (60 to 140 atoms): 38 to 753 s each on 16 vCPUs (AMD EPYC, Intel Xeon)."]}